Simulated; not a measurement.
{"formula": "LiBiO2", "space_group": "Ibam", "property": "dielectric response", "method": {"name": "r²SCAN perturbation theory for the field, and r²SCAN+rVV10 finite displacements for the vibrations, at 0 K", "program": "dft", "known_error": "In our tests of r²SCAN on salts of Pb or Bi, without spin–orbit coupling, no electronic permittivity under 10 was compared with a measurement."}, "notes": ["The indices and the reflectance, at normal incidence, hold well below the gap and above the vibrations, and the polarisability is by Clausius and Mossotti's relation. A single permittivity is a mean over directions, and the single index and the reflectance follow from the mean electronic permittivity. The principal indices are listed lowest first, and the birefringence is their spread.", "Tensors have x along a and y in the plane of a and b, and a Born tensor is that of the atom at its site's listed position, with a row for each direction of the field. An element's sites are numbered in the structure's order.", "The listed frequencies are harmonic, at Γ and transverse, with each degenerate set given once, and a negative one is imaginary. Stability away from Γ wasn't calculated.", "The remaining notes are on the crystal's structure and ground state.", "Without spin–orbit coupling, a wide gap in r²SCAN+rVV10 of an oxide of Bi is typically within about 10% of the measured edge of absorption.", "With spin–orbit coupling a gap in r²SCAN+rVV10 is usually too narrow, so it needn't be nearer the real one than the gap without."], "values": {"static_permittivity": null, "electronic_permittivity": 5.0, "ionic_permittivity": null, "refractive_index": 2.24, "principal_refractive_indices": [2.052, 2.201, 2.44], "birefringence": 0.388, "reflectance_below_the_gap": 0.146, "electronic_polarisability_Å3_per_formula_unit": 7.64, "static_permittivity_tensor": null, "electronic_permittivity_tensor": [[4.84, 0, 0], [0, 4.21, 0], [0, 0, 5.95]], "born_charges_e": [{"site": "Li", "mean": 1.07, "tensor": [[1.01, 0, 0.08], [0, 1.26, 0], [0.01, 0, 0.95]]}, {"site": "Bi", "mean": 3.64, "tensor": [[3.27, 0.4, 0], [0.38, 2.86, 0], [0, 0, 4.78]]}, {"site": "O1", "mean": -2.87, "tensor": [[-2.95, -0.07, 0], [-0.3, -1.18, 0], [0, 0, -4.47]]}, {"site": "O2", "mean": -1.84, "tensor": [[-1.33, 0.4, 0], [-0.01, -2.94, 0], [0, 0, -1.26]]}], "infrared_active_frequencies_cm-1": [-91, 65, 132, 135, 141, 184, 202, 332, 403, 436, 455, 457, 470, 476, 597, 626, 657], "permittivity_that_each_adds": null, "other_optical_frequencies_cm-1": [-107, 42, 47, 82, 83, 84, 84, 145, 192, 210, 284, 309, 318, 326, 346, 347, 357, 359, 364, 388, 394, 467, 477, 480, 564, 611, 615, 676], "highest_polar_longitudinal_frequency_cm-1": 742}, "structure": {"cell": {"a": 5.301, "b": 18.138, "c": 4.658}, "sites": [["Li", "8g", 0, 0.2488, 0.25], ["Bi", "8j", 0.2434, 0.0896, 0], ["O", "8j", 0.153, 0.9167, 0], ["O", "8j", 0.2462, 0.7021, 0]], "relaxed_in": "r²SCAN+rVV10", "starting_structure": "a calculated one from the Materials Project"}, "ground_state": {"method": "r²SCAN+rVV10", "program": "dft", "energy_above_hull_meV_per_atom": 0, "magnetic_order": "none"}, "notes_on_the_results": {"notes": ["Light that passes straight through the layers has indices of 2.201 and 2.440, which differ by 0.239.", "The static permittivity is too unsure to count as a result. A vibration at Γ is imaginary, at 107i cm⁻¹, so in r²SCAN+rVV10 the crystal would distort, unless zero-point motion or heat holds it. The ions' response holds only at a minimum. Moving the atoms along the vibration at 107i cm⁻¹ would lower the space group to C2/c. From the electrons and the real vibrations alone, the static permittivity would be 8.37 along a, 9.47 along b and 7.00 along c, with a mean of 8.28. That leaves out a polar vibration that came out imaginary or at zero, so a real crystal's value may be far higher for a field along that vibration's dipole.", "The lowest optical vibration's kinetic energy is 95% O, and the highest one's 95% O.", "By site, the lowest vibration's kinetic energy is 95% O1.", "The structure's symmetry forbids piezoelectricity."]}, "run_times": {"this_property": ["r²SCAN+rVV10 finite-difference Γ-point phonons with their ground state (16 atoms, 64 k-points): 78 s on 16 vCPUs (Intel Xeon).", "r²SCAN DFPT permittivity and Born charges with their ground state (16 atoms, 64 k-points, 432-point k-mesh for the density and further k-points of its own for the field's response): 42 s on 16 vCPUs (AMD EPYC).", "Together these used 32 vCPU-minutes."]}}